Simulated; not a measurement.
{"formula": "Mn3Si", "space_group": "Pmm2", "property": "Bader charges", "method": {"name": "r²SCAN, with Bader's analysis of the density", "program": "our DFT code", "known_error": "In our tests on over 100 crystals, our DFT code's and VASP's mean charges of an element differed by 0.01 e in the median, and by about 0.3 e at most, in perchlorates, where our DFT code's match a calculation with all the electrons."}, "notes": ["A Bader charge is not an oxidation state: in a salt it's usually smaller, and in an alloy it also counts how the atoms share the space.", "Our own script averages the atoms' charges, and gives any maximum of the density on a bond between two like atoms of a non-metal or metalloid to those atoms.", "Electrons between the atoms, as in an electride, count as an atom's unless the density has a maximum there.", "The remaining notes are on the crystal's structure and ground state.", "Another structure of this formula, one from the Materials Project in space group I4mm, lies 59 meV per atom below the crystal.", "r²SCAN can give a metal moments that are too large, or that the real one lacks, and can choose the wrong order.", "r²SCAN's large moments on Mn made several metals' volumes over 5% too large in our tests."], "caution": "The crystal's structure or ground state is in some doubt; see the notes after the results.", "structure": {"cell": {"a": 3.509, "b": 5.311, "c": 2.782}, "sites": [["Mn", "1a", 0, 0, 0], ["Mn", "2h", 0.5, 0.2587, 0.4563], ["Si", "1b", 0, 0.5, 0.953]], "relaxed_in": "r²SCAN", "starting_structure": "a calculated one from the Alexandria database"}, "values": {"mean_charges_e": {"Mn": 0.21, "Si": -0.63}, "mean_basin_volumes_Å3": {"Mn": 12.1, "Si": 15.4}}, "ground_state": {"method": "r²SCAN", "program": "our DFT code", "energy_above_hull_meV_per_atom": 121, "magnetic_order": "antiferromagnetic"}, "notes_on_the_results": {"notes": ["The remaining notes are on the crystal's structure and ground state.", "The crystal's relaxation began in space group P4/mmm with 4 atoms in the primitive cell, and didn't keep that symmetry.", "The crystal lies 121 meV per atom above another structure of this formula, one from our own calculations in space group I4/mmm."]}, "run_times": {"this_property": ["Our DFT code, r²SCAN single point with Bader charges (8 atoms, 840 k-points, spin-polarised): 61 s on 16 vCPUs (Intel Xeon)."]}}